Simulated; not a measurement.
{"formula": "HfCo3B2", "space_group": "P6/mmm", "property": "relaxed structure and formation energy", "method": {"name": "r²SCAN", "program": "dft", "known_error": "On alloys and other crystals with few anions or none in our tests, it missed measured formation enthalpies by 0.05 eV per atom and volumes by 1.5% on average. Its competing phases and elements may have used one too. Put on one zero, their energies agreed within 0.13 meV per atom in nine of ten, but about one magnetic run in fifty ended in another state."}, "notes": ["A learned potential took the relaxation's first steps, and DFT finished it. No distortion of lower symmetry was looked for, except any that an order of spins or orbitals brings, so the crystal may be unstable against one.", "The values with spin–orbit coupling rest on a further run, with no atom moved. All the others leave it out.", "The hull is built from a list of measured and predicted phases of these elements, in the same method. Most of those were relaxed by a learned potential and then loosely by DFT, which in a few left the potential's cell as it was.", "In our tests the cohesive energies of 22 transition metals missed by 0.4 eV per atom on average, and a compound carries its elements' errors in proportion.", "The states at the Fermi level are averaged over about 0.1 eV.", "The formation energy is relative to hcp Hf, ferromagnetic fcc Co (lower in r²SCAN than its usual form) and α-rhombohedral B.", "A real form can lie above another if it is made at high pressure or temperature. DFT can also misrank two forms, as r²SCAN puts rutile above anatase, and hcp Co above bcc.", "r²SCAN puts the magnetic metals Cr, Fe and Co too low in energy beside many of their compounds, so one that has been made can seem unstable, most of all where that element is among its competing phases. In our tests, the formation energies of CoSb, Co₂P, Zr₂Co, HfCo₂, FeGe, FeSi and Cr₃Si lay about 0.1 to 0.2 eV per atom above measured ones, but those of Pt's alloys with Cr or Fe (CrPt₃, FePt, FePt₃ and Fe₃Pt) lay about as far below."], "values": {"formation_energy_eV_per_atom": -0.488, "energy_above_hull_meV_per_atom": 47, "cohesive_energy_eV_per_atom": 5.98, "band_gap_eV": 0.0, "states_at_fermi_level_per_eV_per_atom": 0.33, "unenhanced_sommerfeld_coefficient_mJ_per_K2_per_mol_of_atoms": 0.77, "density_g_per_cm3": 10.4, "volume_Å3_per_atom": 10.03, "magnetic_order": "none", "formation_energy_with_spin_orbit_eV_per_atom": -0.488, "band_gap_with_spin_orbit_eV": 0.0, "states_at_fermi_level_with_spin_orbit_per_eV_per_atom": 0.33, "dimensions_of_bonding": 3, "is_polar": false, "nearest_neighbours_Å": {"Co–B": 2.05, "Hf–B": 2.77}, "neighbours": {"Hf": "6 B at 2.77 Å, 12 Co at 2.83 Å and 2 Hf at 3.03 Å", "Co": "4 B at 2.05 Å, 4 Co at 2.40 Å and 4 Hf at 2.83 Å", "B": "6 Co at 2.05 Å and 3 Hf at 2.77 Å [BCo₆Hf₃ tricapped trigonal prism]"}, "lowest_mixture_of_other_formulas": [{"formula": "HfB2", "space_group": "P6/mmm", "share_of_atoms": 0.5, "formation_energy_eV_per_atom": -1.07, "structure_is_from": "the Materials Project"}, {"formula": "Co", "share_of_atoms": 0.5}], "energy_above_that_mixture_meV_per_atom": 47}, "measured": ["Measured at an unlisted temperature: a = 4.840 Å and c = 3.036 Å (Monatshefte für Chemie 100, 224, 1969; COD 1511014). The relaxed volume is 2.4% smaller.", "Measured: volume 10.27 Å³/atom (diffraction)."], "structure": {"cell": {"a": 4.791, "c": 3.025}, "sites": [["Hf", "1a", 0, 0, 0], ["Co", "3g", 0.5, 0, 0.5], ["B", "2c", "1/3", "2/3", 0]], "relaxed_in": "r²SCAN", "before_relaxation": {"source": "a measured one from the Crystallography Open Database", "space_group": "P6/mmm", "cell": {"a": 4.84, "c": 3.036}, "sites": [["Hf", "1a", 0, 0, 0], ["Co", "3g", 0.5, 0, 0.5], ["B", "2c", "1/3", "2/3", 0]]}}, "notes_on_the_results": {"notes": ["Another structure of this formula, one from the Materials Project in space group R-3m, lies 15 meV per atom below the crystal. That structure has a formation energy of −0.503 eV per atom and 9.9 Å³ per atom, and is listed with 18 atoms in its primitive cell. On its own mesh of k-points, that structure's gap is zero in r²SCAN.", "The relaxed crystal is itself among the listed phases, one from the Materials Project, and the Materials Project or the COD lists a sample in its space group.", "No lower state came from starting with parallel or opposed spins."]}, "run_times": {"relaxation_and_ground_state": ["r²SCAN single point, 7 runs: from 7 s (6 atoms, 768 k-points, light settings) to 15 s (12 atoms, 384 k-points, spin-polarised, light settings) on 4 vCPUs (AMD EPYC), summing to 78 s.", "r²SCAN single point, 3 runs (12 atoms, 384 k-points, spin-polarised, light settings): 11 to 18 s each on 16 vCPUs (AMD EPYC), summing to 44 s.", "r²SCAN relaxation (6 atoms, 768 k-points, 5 steps): 8 s on 4 vCPUs (AMD EPYC).", "r²SCAN relaxation (6 atoms, 1,936 k-points, 5 steps): 8 s on 16 vCPUs (AMD EPYC).", "r²SCAN single point with band energies (6 atoms, 832 k-points, bands at 296 k-points): 11 s on 4 vCPUs (AMD EPYC).", "r²SCAN single point with density of states (6 atoms, 360 k-points, 2,880-point k-mesh for the density of states): 8 s on 4 vCPUs (AMD EPYC).", "r²SCAN+SOC single point with density of states (6 atoms, 360 k-points, 2,880-point k-mesh for the density of states): 11 s on 16 vCPUs (AMD EPYC).", "Together these used 24 vCPU-minutes."]}}